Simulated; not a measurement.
{"formula": "La7Y5Nb4O28", "space_group": "Pm", "property": "spin–orbit splittings at the band edges", "method": {"name": "r²SCAN with spin–orbit coupling", "program": "dft", "known_error": "In our tests on 11 semiconductors with no atom heavier than tellurium, r²SCAN's split-off energies were typically 5% under the measured ones (in Carrier and Wei, arXiv:cond-mat/0403409), while its gaps are usually too narrow, and its spin splittings have had only one test against measurement (Sakano et al., arXiv:1205.3005)."}, "notes": ["The bands, and so the gap, were made self-consistent with spin–orbit coupling, with no atom moved.", "Coordinates of k are in the reciprocal axes of the conventional cell.", "The remaining notes are on the crystal's structure and ground state.", "In a wide-gap oxide of Ti, V, Nb, Ta, Mo or W, the gap in r²SCAN is typically 0 to 15% below the measured edge of absorption, by our tests."], "caution": "Some of these results are doubtful; see the notes after them.", "structure": {"cell": {"a": 6.581, "b": 7.7, "c": 12.609, "beta": 100.09}, "sites": [["La", "1a", 0, 0, 0], ["La", "1a", 0.2392, 0, 0.7635], ["La", "1a", 0.5055, 0, 0.4957], ["La", "2c", 0.2208, 0.2531, 0.2497], ["La", "2c", 0.7236, 0.2558, 0.749], ["Y", "1a", 0.7367, 0, 0.2625], ["Y", "1b", 0.2059, 0.5, 0.7298], ["Y", "1b", 0.4348, 0.5, 0.4953], ["Y", "1b", 0.7061, 0.5, 0.2293], ["Y", "1b", 0.9402, 0.5, 0.9978], ["Nb", "2c", 0.4743, 0.2544, 0.9992], ["Nb", "2c", 0.9686, 0.2554, 0.4946], ["O", "1a", 0.0167, 0, 0.1879], ["O", "1a", 0.3995, 0, 0.9713], ["O", "1a", 0.4332, 0, 0.3113], ["O", "1a", 0.5305, 0, 0.6823], ["O", "1a", 0.8955, 0, 0.4694], ["O", "1a", 0.9208, 0, 0.8152], ["O", "1b", 0.0044, 0.5, 0.1752], ["O", "1b", 0.068, 0.5, 0.525], ["O", "1b", 0.4301, 0.5, 0.314], ["O", "1b", 0.5023, 0.5, 0.6726], ["O", "1b", 0.5697, 0.5, 0.0363], ["O", "1b", 0.9325, 0.5, 0.8165], ["O", "2c", 0.0594, 0.2312, 0.6541], ["O", "2c", 0.1974, 0.2891, 0.0324], ["O", "2c", 0.2542, 0.232, 0.4573], ["O", "2c", 0.3806, 0.2903, 0.8423], ["O", "2c", 0.5747, 0.2164, 0.1545], ["O", "2c", 0.6925, 0.2919, 0.5261], ["O", "2c", 0.7579, 0.2367, 0.9589], ["O", "2c", 0.8749, 0.2811, 0.3379]], "relaxed_in": "r²SCAN", "starting_structure": "a guess, made by putting other elements into another crystal's structure, and relaxing or resizing it with learned potentials"}, "values": {"r²SCAN_gap_without_the_coupling_eV": 3.45, "r²SCAN_gap_with_the_coupling_eV": 3.44, "valence_top_at": "zone-boundary point k = (0.5, 0, −0.5)", "conduction_bottom_at": "Γ", "valence_spin_splitting_meV": 0, "valence_spin_splitting_coefficient_α_eV_Å": "under 0.05", "conduction_spin_splitting_meV": 0, "conduction_spin_splitting_coefficient_α_eV_Å": "under 0.05"}, "ground_state": {"method": "r²SCAN", "program": "dft", "energy_above_hull_meV_per_atom": 0, "magnetic_order": "none"}, "notes_on_the_results": {"notes": ["Without the coupling, the conduction edge at Γ has three levels within 93 meV. With it, the second pair of levels there lies 46 meV higher than the first, and the third 111 meV higher. The closest fit to one threefold level has a split-off energy of 57 meV, with the reverse of the coupling's sign in p orbitals. That doesn't count as a value, since they may be unrelated f levels of La.", "Without the coupling, the valence edge isn't a threefold level that lies clear of the other bands, so it gets no split-off energy.", "Spins at the valence edge: the band's two branches lie within 1 meV of each other. Near the zone-boundary point k = (0.5, 0, −0.5) they have no splitting that is linear in k, or one with a coefficient under 0.05 eV Å. The fit gives about 0.009, which is too small to be resolved here.", "Spins at the conduction edge: the band's two branches lie within 1 meV of each other. Near Γ they have no splitting that is linear in k, or one with a coefficient under 0.05 eV Å. The fit gives about 0.024, which is too small to be resolved here.", "The remaining notes are on the crystal's structure and ground state.", "The crystal's relaxation began in space group P1 with 44 atoms in the primitive cell, and ended within 0.03 Å of the higher symmetry of space group Pm."]}, "run_times": {"this_property": ["r²SCAN+SOC single point with band energies (44 atoms, 18 k-points, with a search for the band edges over many further k-points): 6.3 min on 16 vCPUs (AMD EPYC)."]}}